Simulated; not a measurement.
{"formula": "AgCrTiS4", "space_group": "I2_12_12_1", "property": "band gap", "method": {"name": "HSE06, without phonons or spin–orbit coupling", "program": "dft", "known_error": "In our tests on 44 magnetic insulators of 3d metals, HSE06 missed the measured gap, mostly an edge of absorption, by 0.7 eV on average, and was usually too wide."}, "notes": ["Whether the gap is direct is judged in the zone of the magnetic cell, which is twice as large as the crystal's primitive cell and folds its bands.", "HSE06 can open a false gap in a magnetic chalcogenide, pnictide or intermetallic compound of V, Cr, Fe, Co or Ni that is really a metal, or make a real gap far too wide: in one of our tests three times the measured one.", "The remaining notes are on the crystal's structure and ground state.", "r²SCAN can choose the wrong magnetic order, or give one to a crystal that really has none."], "caution": "The crystal's structure or ground state is in some doubt; see the notes after the results.", "values": {"band_gap_eV": 0.68, "gap_type": "direct", "least_direct_gap_eV": 0.68}, "structure": {"cell": {"a": 7.219, "b": 7.323, "c": 10.188}, "sites": [["Ag", "4c", 0, 0.25, 0.1273], ["Cr", "4a", 0.4984, 0, 0.25], ["Ti", "4b", 0.25, 0.766, 0], ["S", "8d", 0.003, 0.4764, 0.5114], ["S", "8d", 0.2201, 0.2516, 0.7376]], "relaxed_in": "r²SCAN", "starting_structure": "a calculated one from the Materials Project"}, "ground_state": {"method": "r²SCAN", "program": "dft", "energy_above_hull_meV_per_atom": 4, "band_gap_eV": 0.18, "magnetic_order": "antiferromagnetic"}, "notes_on_the_results": {"notes": ["The remaining notes are on the crystal's structure and ground state.", "The crystal's relaxation began in space group C2 with 14 atoms in the primitive cell, and ended within 0.03 Å of the higher symmetry of space group I2_12_12_1.", "Calculated moments can open a gap as narrow as this crystal's in one that is really a metal, as r²SCAN's do in TaSe₂, though a real gap may also be wider."]}, "run_times": {"this_property": ["HSE06 single point with band energies, 2 runs (28 atoms, 18 k-points, spin-polarised): 84 s (bands at 4 k-points) and 3.5 min (bands at 9 k-points) on 16 vCPUs (AMD EPYC).", "PBEsol+U single point (28 atoms, 4 k-points, spin-polarised): 20 s on 4 vCPUs (AMD EPYC).", "HSE06 single point (28 atoms, 18 k-points, spin-polarised): 82 s on 16 vCPUs (AMD EPYC).", "Together these used 1.7 vCPU-hours."]}}